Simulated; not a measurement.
{"formula": "In2GeTe4", "space_group": "I-4", "property": "electronic permittivity and Born charges", "method": {"name": "HSE06 perturbation theory, with the ions held, on the structure from r²SCAN+rVV10", "program": "dft", "known_error": "In our tests of HSE06 on 19 crystals without moments, the electronic permittivity was typically 2% from the measured one, and at worst 35% too low."}, "notes": ["Those differ slightly, which adds to the error of any difference between the runs, and can by itself fail a check.", "The structure's stability wasn't tested in HSE06.", "The values leave out spin–orbit coupling.", "The remaining notes are on the crystal's structure and ground state.", "Without spin–orbit coupling, a narrow gap in r²SCAN+rVV10 of a compound of Sb, Te, Hg or Tl can be too wide as well as too narrow."], "caution": "Some of these results are doubtful; see the notes after them.", "values": {"electronic_permittivity": null, "refractive_index": null, "principal_refractive_indices": null, "birefringence": null, "reflectance_below_the_gap": null, "electronic_polarisability_Å3_per_formula_unit": null, "electronic_permittivity_tensor": null, "born_charges_e": null}, "structure": {"cell": {"a": 6.387, "c": 12.404}, "sites": [["In", "2a", 0, 0, 0], ["In", "2c", 0, 0.5, 0.25], ["Ge", "2b", 0, 0, 0.5], ["Te", "8g", 0.2203, 0.7337, 0.8598]], "relaxed_in": "r²SCAN+rVV10", "starting_structure": "a calculated one from the Open Quantum Materials Database"}, "ground_state": {"method": "r²SCAN+rVV10", "program": "dft", "energy_above_hull_meV_per_atom": 111, "magnetic_order": "none"}, "notes_on_the_results": {"notes": ["The field's first k-mesh was too coarse, so HSE06's response is from a finer one.", "The numbers that follow are only as calculated, and are too unsure to count as results. The response to a field didn't converge with the k-points of our usual mesh, nor with those of a finer one.", "Electronic permittivity ε∞, with the ions held: 9.81 in the plane of a and b and 9.77 along c, with a mean of 9.80. Well below the gap and above the vibrations, the mean gives a refractive index of 3.130, and the birefringence is 0.007, with the lower index for a field along c.", "Born charges in e, as means over directions: In1 +2.73 (principal values +2.16, +3.02 and +3.02), In2 +2.88 (principal values +2.65, +2.65 and +3.35), Ge +2.21 (principal values +1.95, +2.34 and +2.34), Te −1.96 (principal values −3.35, −2.01 and −0.52).", "Where the gap without exact exchange is narrow or closed, as it is here, HSE06's electronic permittivity can be far off.", "The remaining notes are on the crystal's structure and ground state.", "In a separate calculation of its elastic constants at 0 K, a strain lowered the structure's energy, so it came out mechanically unstable. These values are for it undistorted."]}, "run_times": {"this_property": ["HSE06 single point (7 atoms, 32 k-points): 32 s on 16 vCPUs (AMD EPYC).", "HSE06 DFPT permittivity and Born charges with their ground state, 2 runs (7 atoms): 7.6 min (32 k-points) and 36 min (128 k-points) on 32 vCPUs (AMD EPYC).", "r²SCAN DFPT permittivity and Born charges with their ground state (7 atoms, 32 k-points): 1.7 min on 4 vCPUs (AMD EPYC).", "r²SCAN DFPT permittivity and Born charges with their ground state (7 atoms, 128 k-points): 3.2 min on 16 vCPUs (AMD EPYC).", "r²SCAN DFPT permittivity and Born charges with their ground state (7 atoms, 5×5×5 k-mesh, further k-points of its own for the field's response): 26 s on 16 vCPUs (AMD EPYC).", "Together these used 24 vCPU-hours."]}}